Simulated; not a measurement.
{"formula": "BaPtZn3", "space_group": "Imma", "property": "core-level binding energy in X-ray photoemission", "of": {"line": "Ba 3d5/2"}, "method": {"name": "HSE06 without the valence electrons' spin–orbit coupling, with a core electron lifted to the Fermi level on one atom in a supercell of 40 atoms, and the valence electrons relaxed (ΔSCF)", "program": "dft", "known_error": "In our tests without moments, this calculation in HSE06 put 15 measured lines of elements past Ti too low by 0.4 to 2.8 eV, and in our runs it put the 3d lines of Ba and Cs about 5 eV below estimates that add r²SCAN's shift to the metal's measured line, so only differences between one element's crystals should be set against measurements."}, "notes": ["The energies are the calculation's own, with no measured line to set their scale. In the supercell, the DFT code's search for a lower state of the electrons was off. Satellites, vibrations and surfaces are left out."], "structure": {"cell": {"a": 6.462, "b": 9.587, "c": 7.261}, "sites": [["Ba", "4e", 0, 0.25, 0.4098], ["Pt", "4a", 0, 0, 0], ["Zn", "4e", 0, 0.25, 0.9124], ["Zn", "8g", 0.25, 0.5513, 0.25]], "relaxed_in": "r²SCAN", "starting_structure": "a calculated one from the Open Quantum Materials Database"}, "values": {"binding_energy_from_the_fermi_level_eV": 776.17, "counted_from": "the Fermi level"}, "ground_state": {"method": "r²SCAN", "program": "dft", "energy_above_hull_meV_per_atom": 0, "magnetic_order": "none"}, "notes_on_the_results": {"notes": ["The same calculation in plain r²SCAN gives 779.09 eV. Part of that difference is the core's own, and alike in all of the element's crystals."]}, "run_times": {"this_property": ["HSE06 single point (10 atoms, 128 k-points): 31 s on 16 vCPUs (AMD EPYC).", "HSE06 ΔSCF core-level binding energy from a ground state and a spin-polarised core-hole run (40 atoms, 32 k-points): 39 min on 32 vCPUs (Intel Xeon).", "r²SCAN single point (10 atoms, 128 k-points): 12 s on 4 vCPUs (AMD EPYC).", "r²SCAN ΔSCF core-level binding energy from a ground state and a spin-polarised core-hole run (40 atoms, 32 k-points): 15 min on 16 vCPUs (Intel Xeon).", "Together these used 25 vCPU-hours."]}}